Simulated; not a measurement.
{"title": "Ca dissolved in ZrB₂", "series": ["Ca in conducting borides, oxides and phosphides, on a metal's site", "Guests in ZrB₂, on the Zr site"], "method": "Plane-wave PAW DFT in our DFT code, in a neutral periodic cell of the ideal crystal, of fixed size, at 0 K, with no zero-point energy or spin–orbit coupling. The learned potential PET-OMat-S 1.0 proposed starting structures, and gives none of the values. r²SCAN relaxed them with quicker settings: a 2×2×2 k-mesh, a smearing of 0.2 eV, coarser grids, larger cores for a host's late metals, and plane waves that fade out around 390 eV. r²SCAN's energies are single points at those structures, on a 5×5×5 mesh (interpolated from a coarser one) with that cutoff at 390 eV and a search for lower electronic and magnetic states, and are extrapolated from a smearing of 0.1 eV to none. PBEsol, RPBE and optB86b-vdW gave single points on the coarse mesh, with spin only where r²SCAN has moments and with those structures stretched to each one's own lattice, and take r²SCAN's correction for the mesh.", "definitions": "A solution energy is that of putting one guest atom in the crystal, and is positive where that costs energy. The guest comes from face-centred cubic Ca. A removed host atom goes to a reservoir at either of two limits. Each is where the host meets that pure element (hexagonal close-packed Zr; α-rhombohedral B) or, if that comes first, where the other element's vacancies cost nothing. Each method has its own limits, which are named as in r²SCAN. These are outer bounds, which ignore antisites, the host's other compounds and any that the guest would form. A relaxation volume is by how much the defect would swell the crystal at a fixed shape (which the bulk modulus also assumes), from the cell's pressure. The strain energy is roughly what that swelling would take off the solution energy, and hasn't been taken off. A route's highest saddle includes the making of any vacancy, and so is its activation energy in equilibrium, along its easiest direction. Routes and sites that aren't listed aren't compared, and may be lower.", "known_errors": "These solution energies haven't been checked against measurements. In compounds, activation energies were on average 51% off the measured ones, and 9 of 10 were too high. That misses our mark for the values. In tests, a final mesh 1.6 times as dense moved 9 solution energies by 0.03 eV on average (0.9% of their size, and 0.06 eV at most). Cells of twice the size moved 15 solution energies by 0.05 eV on average (1.4% of their size, and 0.19 eV at most). VASP in our DFT code's place moved 9 solution energies by 0.01 eV on average (0.3% of their size, and 0.03 eV at most).", "doubts": ["Some of these results are doubtful; see the notes after them."], "host": {"name": "ZrB₂", "structure": "AlB₂ type", "space_group": "P6/mmm (191)", "r²SCAN lattice constants, Å": [3.168, 3.168, 3.551], "r²SCAN bulk modulus, GPa": 243, "supercell": "192 sites, at least 12.67 Å from their images", "formation energy, eV per atom": {"r²SCAN": -1.07, "PBEsol": -1.08, "RPBE": -1.0, "optB86b-vdW": -1.05}, "r²SCAN mean Bader charges, e": {"Zr": 1.65, "B": -0.83}, "r²SCAN chemical potentials, in eV from the pure elements'": {"Zr-rich": {"Zr": 0.0, "B": -1.6}, "B-rich": {"Zr": -3.2, "B": 0.0}}}, "sites": {"on the Zr site": {"solution energy, eV": {"against pure Zr": {"r²SCAN": 2.56, "PBEsol": 2.68, "RPBE": 2.73, "optB86b-vdW": 2.44}, "Zr-rich": {"r²SCAN": 2.56, "PBEsol": 2.68, "RPBE": 2.73, "optB86b-vdW": 2.44}, "B-rich": {"r²SCAN": -0.64, "PBEsol": -0.56, "RPBE": -0.26, "optB86b-vdW": -0.72}}, "agreement": "r²SCAN, PBEsol, RPBE and optB86b-vdW put its value against pure Zr from 2.44 to 2.73 eV, a spread of 11% of r²SCAN's value.", "in r²SCAN": {"guest's nearest atoms' distances, Å": {"B": [2.57, 2.57, 2.57, 2.57, 2.57, 2.57, 2.57, 2.57, 2.57, 2.57, 2.57, 2.57], "Zr": [3.17, 3.17, 3.17, 3.17, 3.17, 3.17]}, "guest's Bader charge, e": 1.2, "guest's Bader volume, Å³": 10.1, "guest's moment, μB": 0.0, "relaxation volume, Å³": 3.5, "those distances in the perfect crystal, Å": {"B": [2.55, 2.55, 2.55, 2.55, 2.55, 2.55, 2.55, 2.55, 2.55, 2.55, 2.55, 2.55], "Zr": [3.17, 3.17, 3.17, 3.17, 3.17, 3.17]}, "guest's distance from the site, Å": 0.0, "largest move of a host atom, Å": 0.02, "strain energy of the fixed cell, eV": 0.0, "atoms around the guest (x y z from it, Å)": "B -1.59 -0.92 1.80; B 0.00 -1.84 1.80; B 1.59 -0.92 1.79; B -1.59 0.92 1.80; B 0.00 1.84 1.80; B 1.59 0.92 1.80; B 1.59 -0.92 -1.80; B 0.00 -1.84 -1.80; B -1.59 0.92 -1.80; B -1.59 -0.92 -1.80; B 0.00 1.84 -1.80; B 1.59 0.92 -1.80; Zr -1.58 -2.74 0.00; Zr 1.58 2.74 0.00; Zr -3.17 0.00 0.00; Zr -1.58 2.74 0.00; Zr 1.58 -2.74 0.00; Zr 3.17 0.00 0.00"}}}, "compared": {"Zr-rich": {"each route's highest saddle over the guest on its lowest site, eV": {"by Zr vacancies": {"r²SCAN": 11.22, "PBEsol": 11.81, "RPBE": 10.84, "optB86b-vdW": 11.33}}}, "B-rich": {"each route's highest saddle over the guest on its lowest site, eV": {"by Zr vacancies": {"r²SCAN": 8.02, "PBEsol": 8.56, "RPBE": 7.85, "optB86b-vdW": 8.17}}}}, "notes_on_the_results": {"doubts": ["In r²SCAN the guest and a vacancy on the Zr sites still repel by 0.36 eV when 5.49 Å apart. If that comes from the cell's size, that site's solution, binding and activation energies are off by up to as much.", "The route by Zr vacancies has doubts, which its own record lists."]}, "run_times": ["r²SCAN relaxation of the perfect supercell, in our DFT code (192 atoms): 78 s on 16 vCPUs (AMD EPYC).", "r²SCAN single points at the full cutoff, on the fine mesh with a search for lower electronic states, and on the coarse mesh, in our DFT code (192 atoms): 706 s on 16 vCPUs (Intel Xeon).", "single points in PBEsol, RPBE, optB86b-vdW, in our DFT code (192 atoms): 275 s on 8 vCPUs (AMD EPYC).", "relaxations of a reference crystal or molecule in each functional, in our DFT code, 8 runs (2 to 36 atoms): 6 to 49 s each on 8 vCPUs (AMD EPYC, Intel Xeon 6975P-C).", "a search for single sites' forms with the learned potential PET-OMat-S 1.0, which only proposes structures (192 atoms): 89 s on 4 vCPUs (Intel Xeon).", "r²SCAN relaxations of one site, in our DFT code (192 atoms): 92 s on 8 vCPUs (AMD EPYC 9755).", "r²SCAN single points at the full cutoff, on the fine mesh with a search for lower electronic states, and on the coarse mesh, in our DFT code (192 atoms): 29 s on one H100.", "single points in PBEsol, RPBE, optB86b-vdW, in our DFT code (192 atoms): 15 s on one H100."]}